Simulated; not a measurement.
{"title": "Diffusion of Cu through PtAl₂, by Al vacancies", "series": ["Cu in intermetallic compounds, on a host atom's site", "Guests in PtAl₂, on the Al site"], "method": "Plane-wave PAW DFT in our DFT code, in a neutral periodic cell of the ideal crystal, of fixed size, at 0 K, with no zero-point energy or spin–orbit coupling. The learned potential PET-OMat-S 1.0 proposed starting structures, and gives none of the values. r²SCAN relaxed them with quicker settings: a 2×2×2 k-mesh, a smearing of 0.2 eV, coarser grids, larger cores for a host's late metals, and plane waves that fade out around 390 eV. r²SCAN's energies are single points at those structures, on a 6×6×6 mesh (interpolated from a coarser one) with that cutoff at 570 eV and a search for lower electronic and magnetic states, and are extrapolated from a smearing of 0.1 eV to none. PBEsol, RPBE and optB86b-vdW gave single points on the coarse mesh, with spin only where r²SCAN has moments and with those structures stretched to each one's own lattice, and take r²SCAN's correction for the mesh.", "search": "The potential found 12 forms and tried 66 paths between them. r²SCAN then made 13 relaxations, screened the saddles that could matter by single points, and made 10 climbing-image elastic bands, from bent starts. No saddle's vibrations were calculated. The search allows one vacancy, within 5.4 Å of the guest, and at most one host atom on a wrong site, so it leaves out clusters of vacancies. This is diffusion through the perfect lattice, while in a real film grain boundaries are often much faster.", "definitions": "The migration barrier is the highest saddle of the lowest path found on which the guest can travel without end, over the defect's lowest form. The pair has to travel as a whole, so the vacancy must also get round the guest, or leave it and come back. A binding energy is positive where the two attract. The activation energies are the highest saddle over the lone guest on its site, with and without the cost of making the vacancy, and hold at low temperature while few guests are paired. But where a vacancy costs less than the binding energy, most guests on these sites are paired in equilibrium, so the one with equilibrium vacancies counts from the pair, and equals the migration barrier. Clusters aren't allowed for. A guest that prefers another sort of site has to pay that difference too. A removed host atom goes to a reservoir at either of two limits. Each is where the host meets that pure element (face-centred cubic Pt; face-centred cubic Al) or, if that comes first, where the other element's vacancies cost nothing. Each method has its own limits, which are named as in r²SCAN. These are outer bounds, which ignore antisites, the host's other compounds and any that the guest would form. A relaxation volume is by how much the defect would swell a free crystal, and directions are on the conventional cell's three axes.", "known_errors": "Against measurements, the main method's activation energies with equilibrium vacancies, taken at a pure element's chemical potential or midway between the two and not at these records' narrower limits, were 51% off on average (2.25 eV, and at worst 101% too high, for Mo in MoSi₂) for 10 cases in TiC, ZrC, NbC, NiAl, MoSi₂, TiSi₂, CoSi₂ and TiN, and 9 were too high. That misses our mark for the values. The other functionals erred alike. The cell's size and the search's limits explain a part. The rest, which wasn't tested, is probably that real samples are off stoichiometry, and diffuse by clusters of defects or along boundaries. So diffusion in a real film may be many decades faster. The barrier wasn't checked apart from the other terms. In tests, a final mesh 1.6 times as dense moved 9 barriers by 0.01 eV on average (0.4% of their size, and 0.03 eV at most), and 21 vacancies' formation energies by 0.03 eV on average (1.4% of their size, and 0.13 eV at most). Cells of twice the size moved 14 barriers by 0.09 eV on average (3.0% of their size, and 0.39 eV at most), and 12 vacancies' formation energies by 0.07 eV on average (2.3% of their size, and 0.29 eV at most). VASP in our DFT code's place moved 7 barriers by 0.01 eV on average (0.3% of their size, and 0.02 eV at most), and 4 vacancies' formation energies by 0.01 eV on average (0.3% of their size, and 0.02 eV at most). The search can miss a lower path or form. Of 53 routes that a test searched again, twice as hard and with other potentials, 4 ended with a saddle or a resting form over 0.1 eV lower, and 2 with one that much higher, by up to 23% of the barrier. Binding energies are less sure in proportion. The denser mesh moved 7 of them by 0.03 eV on average (9% of their size, and 0.06 eV at most), and the larger cells moved 10 by 0.04 eV (10%, and 0.14 eV at most).", "host": {"name": "PtAl₂", "structure": "fluorite", "space_group": "Fm-3m (225)", "r²SCAN lattice constants, Å": [5.906, 5.906, 5.906], "r²SCAN bulk modulus, GPa": 141, "supercell": "96 sites, at least 11.81 Å from their images", "formation energy, eV per atom": {"r²SCAN": -0.97, "PBEsol": -0.87, "RPBE": -0.88, "optB86b-vdW": -0.88}, "r²SCAN mean Bader charges, e": {"Pt": -4.03, "Al": 2.02}, "r²SCAN chemical potentials, in eV from the pure elements'": {"Pt-rich": {"Pt": 0.0, "Al": -1.45}, "Al-rich": {"Pt": -2.9, "Al": 0.0}}}, "values": {"migration barrier, eV": {"r²SCAN": 0.94, "PBEsol": 0.87, "RPBE": 0.81, "optB86b-vdW": 0.85}, "vacancy's formation energy, eV": {"against pure Al": {"r²SCAN": 2.47, "PBEsol": 2.51, "RPBE": 2.12, "optB86b-vdW": 2.34}, "Pt-rich": {"r²SCAN": 1.02, "PBEsol": 1.21, "RPBE": 0.8, "optB86b-vdW": 1.01}, "Al-rich": {"r²SCAN": 2.47, "PBEsol": 2.51, "RPBE": 2.12, "optB86b-vdW": 2.34}}, "activation energy with equilibrium vacancies, eV": {"Pt-rich": {"r²SCAN": 1.97, "PBEsol": 2.09, "RPBE": 1.63, "optB86b-vdW": 1.88}, "Al-rich": {"r²SCAN": 3.42, "PBEsol": 3.39, "RPBE": 2.95, "optB86b-vdW": 3.2}}, "binding energy of the lowest pair, eV": {"r²SCAN": -0.01, "PBEsol": -0.01, "RPBE": -0.02, "optB86b-vdW": -0.01}, "activation energy at a fixed concentration of vacancies, eV": {"r²SCAN": 0.95, "PBEsol": 0.89, "RPBE": 0.83, "optB86b-vdW": 0.86}, "r²SCAN binding energy of a pair 5.11 Å apart, eV": -0.04, "the path's highest hop that moves the guest": {"in which": "the guest moves 2.44 Å", "its top over the lowest pair, eV": {"r²SCAN": 0.68, "PBEsol": 0.68, "RPBE": 0.56, "optB86b-vdW": 0.64}}, "directions": "That barrier is for travel in all three dimensions.", "agreement": "r²SCAN, PBEsol, RPBE and optB86b-vdW put the migration barrier from 0.81 to 0.94 eV, a spread of 14% of r²SCAN's value."}, "rates": {"about": "Each is log₁₀ of a rate in s⁻¹, as ν exp(−E/kT) with that functional's energy. ν is 4.5 THz, the frequency in a sine-shaped well of the limiting hop's r²SCAN height, length and mass. That leaves out the entropy and the number of equivalent hops, which can add two or more decades, and an error of 0.1 eV is 0.75 decades at 400 °C.", "one pair's passages over the highest saddle": {"100 °C": {"r²SCAN": -0.1, "PBEsol": 0.9, "RPBE": 1.7, "optB86b-vdW": 1.2}, "400 °C": {"r²SCAN": 5.6, "PBEsol": 6.1, "RPBE": 6.6, "optB86b-vdW": 6.3}, "800 °C": {"r²SCAN": 8.2, "PBEsol": 8.6, "RPBE": 8.8, "optB86b-vdW": 8.7}}}, "the lowest form, in r²SCAN": {"form": "The guest is on a site of Al, 0.02 Å from its centre. Empty site: Al (4.2 Å from the guest).", "guest's nearest atoms' distances, Å": {"Pt": [2.57, 2.57, 2.58, 2.58], "Al": [2.88, 2.9, 2.91, 2.93, 2.94, 2.95]}, "guest's Bader charge, e": 0.14, "guest's Bader volume, Å³": 14.2, "guest's moment, μB": 0.0, "relaxation volume, Å³": -8.0, "atoms around the guest (x y z from it, Å)": "Pt 1.50 -1.46 -1.49; Pt -1.46 1.50 -1.49; Pt -1.49 -1.48 1.49; Pt 1.50 1.50 1.47; Al -0.02 -0.01 2.88; Al 0.00 -2.90 0.00; Al -2.91 0.00 0.00; Al 0.01 0.02 -2.93; Al 2.94 0.01 0.00; Al 0.01 2.95 0.00"}, "the highest saddle, in r²SCAN": {"on a hop in which": "an atom of Al moves 2.92 Å", "that atom's nearest atoms' distances, Å": {"Pt": [2.42, 2.43, 2.81], "Al": [2.78, 2.83, 3.02], "Cu": [2.88]}, "guest's nearest atoms' distances, Å": {"Pt": [2.55, 2.58, 2.59, 2.59], "Al": [2.87, 2.88, 2.94, 2.94, 2.96, 2.96]}, "guest's Bader charge, e": 0.11, "guest's Bader volume, Å³": 14.3, "guest's moment, μB": 0.0, "relaxation volume, Å³": -6.2, "atoms around the guest (x y z from it, Å)": "Pt 1.43 -1.52 -1.47; Pt -1.44 -1.38 1.64; Pt -1.43 1.53 -1.52; Pt 1.54 1.49 1.46; Al -2.87 0.10 0.04; Al -1.63 -2.30 -0.60; Al 0.06 2.94 -0.01; Al 2.94 -0.03 -0.01; Al 0.11 0.04 2.95; Al 0.03 0.01 -2.96"}, "path": {"about": "Energies here are r²SCAN's with the quicker settings, over form A, which is the lowest with the final ones. These hops can be repeated without end, and each round advances the guest by 2.09 Å along [1 -1 0] on average.", "forms": {"A": {"energy, eV": 0.0, "form": "The guest is on a site of Al, 0.02 Å from its centre. Empty site: Al (4.2 Å from the guest)."}, "B": {"energy, eV": 0.06, "form": "The guest is on a site of Al, 0.01 Å from its centre. Empty site: Al (3.0 Å from the guest)."}, "C": {"energy, eV": 0.28, "form": "The guest lies off the sites, 2.44 Å from the nearest. Empty sites: Al (2.4 Å from the guest), Al (2.4 Å from the guest)."}}, "hops": [{"from": "A", "to": "B", "in which": "an atom of Al moves 2.92 Å", "top, eV": 0.95}, {"from": "B", "to": "C", "in which": "the guest moves 2.44 Å", "top, eV": 0.72}, {"from": "C", "to": "B", "in which": "the guest moves 2.44 Å", "top, eV": 0.72}, {"from": "B", "to": "A", "in which": "an atom of Al moves 2.92 Å", "top, eV": 0.95}]}, "run_times": ["r²SCAN relaxation of the perfect supercell, in our DFT code (96 atoms): 54 s on 16 vCPUs (Intel Xeon).", "r²SCAN single points at the full cutoff, on the fine mesh with a search for lower electronic states, and on the coarse mesh, in our DFT code, 9 runs (95 to 96 atoms): 28 to 37 s each on one H100.", "single points in PBEsol, RPBE, optB86b-vdW, in our DFT code, 4 runs (95 to 96 atoms): 12 to 31 s each on one H100.", "relaxations of a reference crystal or molecule in each functional, in our DFT code, 8 runs (1 to 3 atoms): 6 to 18 s each on 8 vCPUs (AMD EPYC).", "a search for forms and paths with the learned potential PET-OMat-S 1.0, which only proposes structures (95 atoms): 658 s on 8 vCPUs (AMD EPYC).", "a stretch of the search for the lowest path, which is many r²SCAN relaxations and elastic bands, in our DFT code (95 atoms): 129 s on one H100.", "a search for single sites' forms with the learned potential PET-OMat-S 1.0, which only proposes structures, 2 runs (95 to 96 atoms): 75 to 190 s each on 4 vCPUs (AMD EPYC, Intel Xeon).", "r²SCAN relaxations of one site, in our DFT code, 2 runs (95 to 96 atoms): 23 to 35 s each on 8 vCPUs (AMD EPYC)."]}